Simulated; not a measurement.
{"formula": "C5H11NO5S", "space_group": "P-1", "property": "relaxed structure and formation energy", "method": {"name": "r²SCAN+rVV10", "program": "dft", "known_error": "On molecular and organic crystals with hydrogen in our tests, none with a Hubbard U, it put 14 formation energies 0.1 eV per atom below their measured enthalpies, and made volumes 5% too small, on average. Its competing phases and elements may have used any of our builds. Put on one zero, their energies agreed within 0.13 meV per atom in nine of ten, but about one magnetic run in fifty ended in another state."}, "notes": ["The hull is built from a list of measured and predicted phases of these elements, in the same method. Most of those were relaxed by a learned potential and then loosely by DFT, which in a few left the potential's cell as it was.", "The formation energy leaves out zero-point energy, which matters with so much hydrogen, and in our tests those of compounds rich in N–H bonds lay 0.06 to 0.19 eV per atom below their measured enthalpies.", "The cohesive energy is relative to free atoms, and not to free molecules.", "An organic compound can lie far above the hull and still keep, since its bonds change only over high barriers.", "The groups are judged by their atoms' distances, and leave out bonds to metals.", "A label such as C1 counts that element's sites, in the structure's order.", "The formation energy is relative to graphite, H₂ molecules, O₂ molecules, N₂ molecules and orthorhombic S₈.", "In a crystal of molecules, the gap in r²SCAN+rVV10 was typically 35 to 45% narrower than by G₀W₀ in our tests."], "values": {"formation_energy_eV_per_atom": -0.483, "energy_above_hull_meV_per_atom": 253, "cohesive_energy_eV_per_atom": 4.24, "band_gap_eV": 5.67, "gap_is_direct": false, "least_direct_gap_eV": 5.79, "density_g_per_cm3": 1.7, "volume_Å3_per_atom": 8.4, "magnetic_order": "none", "covalent_groups_of_non_metals_per_formula_unit": {"C5H11NO5S": 1}, "dimensions_of_bonding": 0, "is_polar": false, "nearest_neighbours_Å": {"H–O": 0.97, "H–N": 1.03, "C–H": 1.09, "C–O": 1.41, "O–S": 1.43}, "neighbours": {"C1 and C5": "2 H at 1.09 Å (109 to 110° apart), 1 O at 1.42 to 1.46 Å and 1 C at 1.52 to 1.53 Å (O–C–C 112°)", "C2": "1 H at 1.09 Å, 1 N at 1.48 Å and 2 C at 1.52 and 1.53 Å", "C3": "1 H at 1.10 Å, 1 O at 1.41 Å and 2 C at 1.53 Å", "C4": "3 H (2 at 1.09 and 1 at 1.10 Å) and 1 O at 1.42 Å", "H1, H4, H5, H6, H7, H8, H9, H10 and H11": "1 C at 1.09 to 1.10 Å", "H2": "1 O at 0.97 Å, facing 1 O at 1.80 Å (O–H···O 173°)", "H3": "1 N at 1.03 Å, facing 1 O at 1.89 Å (N–H···O 154°)", "O1": "1 H at 0.97 Å and 1 C at 1.42 Å", "O2 and O3": "1 S at 1.43 to 1.44 Å", "O4": "2 C at 1.41 and 1.42 Å (114° apart)", "O5": "1 C at 1.46 Å and 1 S at 1.59 Å (C–O–S 114°)", "N": "1 H at 1.03 Å, 1 C at 1.48 Å and 1 S at 1.61 Å (C–N–S 114°)", "S": "3 O (1 at 1.43, 1 at 1.44 and 1 at 1.59 Å) and 1 N at 1.61 Å"}, "lowest_mixture_of_other_formulas": [{"formula": "H2O", "space_group": "R-3", "share_of_atoms": 0.457, "formation_energy_eV_per_atom": -1.067, "structure_is_from": "the Materials Project"}, {"formula": "(NH4)2SO4", "space_group": "Pna2_1", "share_of_atoms": 0.245, "formation_energy_eV_per_atom": -0.92, "structure_is_from": "the Materials Project"}, {"formula": "C", "share_of_atoms": 0.217}, {"formula": "(NH4)2S5", "space_group": "P2_1/c", "share_of_atoms": 0.082, "formation_energy_eV_per_atom": -0.3, "structure_is_from": "the Materials Project"}], "energy_above_that_mixture_meV_per_atom": 253}, "measured": ["Measured at 115 K: a = 7.371 Å, b = 7.430 Å, c = 9.059 Å, α = 66.36°, β = 87.94° and γ = 64.54° (Kenworthy and Taylor, Organic & biomolecular chemistry, 2005; COD 7150109). The relaxed volume is 4.6% smaller. In the measured cell, the relaxed fractional coordinates put every atom but H within 0.20 Å of its measured place, and every H within 0.35 Å. A measured place of H is often rough, above all where it was found with X-rays, which hardly see H and put it too near the atom that it is bonded to.", "Measured: volume 8.80 Å³/atom (115 K, diffraction)."], "structure": {"cell": {"a": 7.241, "b": 7.271, "c": 8.9, "alpha": 68.23, "beta": 90.68, "gamma": 64.94}, "sites": [["C", "2i", -0.0075, -0.0013, 0.2183], ["C", "2i", 0.1467, 0.0917, 0.2015], ["C", "2i", 0.3734, 0.9126, 0.259], ["C", "2i", 0.3998, 0.4042, 0.7856], ["C", "2i", 0.4791, 0.9833, 0.7588], ["H", "2i", 0.0199, 0.9034, 0.1433], ["H", "2i", 0.0899, 0.7071, 0.4034], ["H", "2i", 0.0962, 0.1483, 0.4185], ["H", "2i", 0.1644, 0.8619, 0.8281], ["H", "2i", 0.1198, 0.2029, 0.0715], ["H", "2i", 0.2642, 0.3731, 0.7927], ["H", "2i", 0.3191, 0.1097, 0.7028], ["H", "2i", 0.3997, 0.4864, 0.8659], ["H", "2i", 0.3993, 0.7989, 0.3889], ["H", "2i", 0.3883, 0.5133, 0.6579], ["H", "2i", 0.4914, 0.8847, 0.8891], ["O", "2i", 0.0086, 0.8619, 0.3861], ["O", "2i", 0.2276, 0.4315, 0.4084], ["O", "2i", 0.209, 0.5003, 0.1123], ["O", "2i", 0.4095, 0.7969, 0.1567], ["O", "2i", 0.4795, 0.1578, 0.3314], ["N", "2i", 0.103, 0.228, 0.2976], ["S", "2i", 0.247, 0.3509, 0.2814]], "relaxed_in": "r²SCAN+rVV10", "before_relaxation": {"source": "a measured one from the Crystallography Open Database", "space_group": "P-1", "cell": {"a": 7.371, "b": 7.43, "c": 9.059, "alpha": 66.36, "beta": 87.94, "gamma": 64.54}, "sites": [["C", "2i", 0.009, 0.0014, 0.2185], ["C", "2i", 0.1571, 0.0975, 0.2018], ["C", "2i", 0.3797, 0.9235, 0.2611], ["C", "2i", 0.3924, 0.3962, 0.7724], ["C", "2i", 0.4791, 0.9689, 0.7575], ["H", "2i", 0.0417, 0.9138, 0.1542], ["H", "2i", 0.0782, 0.7313, 0.4012], ["H", "2i", 0.094, 0.165, 0.396], ["H", "2i", 0.1311, 0.8772, 0.8264], ["H", "2i", 0.1416, 0.1963, 0.084], ["H", "2i", 0.2744, 0.3686, 0.769], ["H", "2i", 0.3366, 0.0852, 0.7152], ["H", "2i", 0.3768, 0.4735, 0.8415], ["H", "2i", 0.3984, 0.8193, 0.3779], ["H", "2i", 0.4016, 0.4873, 0.6616], ["H", "2i", 0.4885, 0.8779, 0.8749], ["O", "2i", 0.0179, 0.8641, 0.3852], ["O", "2i", 0.2098, 0.4361, 0.4029], ["O", "2i", 0.2109, 0.5057, 0.1125], ["O", "2i", 0.4265, 0.8086, 0.1618], ["O", "2i", 0.4676, 0.1702, 0.3308], ["N", "2i", 0.1034, 0.2322, 0.2953], ["S", "2i", 0.2407, 0.3569, 0.2794]]}}, "notes_on_the_results": {"notes": ["DFT reaches this structure both by itself and after a learned potential has taken the relaxation's first steps. No distortion of lower symmetry was looked for, except any that an order of spins or orbitals brings, so the crystal may be unstable against one.", "The strongest bonds, judged by their lengths, form separate C₅H₁₁O₅NS groups, and the shortest contact between those is H–O at 1.80 Å. Between atoms other than H it is O–O at 2.77 Å.", "Another structure of this formula, in space group P2_12_12_1, made of separate C₅H₁₀ON and HSO₄ groups, lies 106 meV per atom below the crystal. That structure has a formation energy of −0.589 eV per atom and 8.5 Å³ per atom, and is listed with 92 atoms in its primitive cell. On its own mesh of k-points, that structure's gap is 5.3 eV in r²SCAN+rVV10.", "No moments survive from a start with parallel spins.", "The band gap is indirect, from Γ to the zone-boundary point k = (0, 0.5, 0). The least direct gap lies at Γ. Here k is in the reciprocal axes of the conventional cell."]}, "run_times": {"relaxation_and_ground_state": ["The learned potential PET-MAD, first guess at the structure, which DFT may not use (46 atoms): 28 s on 4 vCPUs (AMD EPYC).", "r²SCAN+rVV10 single point, 2 runs (46 atoms, 3×3×3 k-mesh, spin-polarised): 11 s each on 16 vCPUs (AMD EPYC).", "r²SCAN+rVV10 relaxation, 4 runs (46 atoms): from 8 s (18 k-points, 3 steps) to 32 s (3×3×3 k-mesh, 16 steps) on 16 vCPUs (AMD EPYC), summing to 82 s.", "r²SCAN+rVV10 single point with band energies, 2 runs (46 atoms, 36 k-points): 9 s (bands at 14 k-points) and 19 s (bands at 105 k-points) on 16 vCPUs (AMD EPYC).", "Together these used 37 vCPU-minutes."]}}